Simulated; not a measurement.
{"formula": "Ca3Zn8", "space_group": "Immm", "property": "surface energy and work function", "of": {"face": "(0 0 1)", "terminations": ["Zn, with Zn at 1.29 Å and Ca at 2.56 Å beneath it as cut", "Ca, with Zn at 1.16 Å beneath it as cut"]}, "method": {"name": "r²SCAN on a slab", "program": "dft", "known_error": "In our r²SCAN tests, work functions were 0.2 eV too low on average and up to 0.7 (37 faces of 16 crystals), and five elements' mean surface energies within 21% of measurement; compounds' are untested."}, "notes": ["The surface stress is rough: in our test on one face of a metal, it went from 0.8 to 1.9 N/m with the mesh and the thickness.", "The cut breaks 35.4 Ca–Zn (3.21 to 3.29 Å) and 5.9 Zn–Zn (2.51 Å) bonds per nm², for the two new faces together.", "The slab's two sides differ, so its energy and stress are their means, and any pair of numbers is in the order of the terminations.", "The slab is bare and stoichiometric. A learned potential (PET-OMat) chose its cut and starting positions, from which r²SCAN relaxed it, with its middle held. A reconstruction may have been missed, and no other thickness was tried."], "values": {"mean_surface_energy_J_per_m2": 1.06, "work_function_eV": [3.79, 2.67], "mean_tensile_surface_stress_averaged_over_directions_N_per_m": -0.1, "outer_atoms_move_out_from_slab_middle_A": [{"Zn": -0.14}, {"Ca": -0.22}]}, "structure": {"cell": {"a": 3.945, "b": 4.295, "c": 26.316}, "sites": [["Ca", "2a", 0, 0, 0], ["Ca", "4j", 0.5, 0, 0.3515], ["Zn", "4i", 0, 0, 0.2528], ["Zn", "4i", 0, 0, 0.4515], ["Zn", "4j", 0.5, 0, 0.0974], ["Zn", "4j", 0.5, 0, 0.1927]], "relaxed_in": "r²SCAN", "starting_structure": "a calculated one from the Alexandria database", "slab": {"atoms": 11, "thickness_A": 13.2, "surface_cell": {"a": 3.94, "b": 4.29, "gamma": 90.0}}}, "ground_state": {"method": "r²SCAN", "program": "dft", "energy_above_hull_meV_per_atom": 30, "magnetic_order": "none"}, "notes_on_the_results": {"notes": ["Another cut of this face gives 1.08 J/m², as the mean of its two sides."]}, "run_times": {"this_property": ["The learned potential PET-OMat, first guess at the structure, which DFT may not use (11 atoms): 9 s on 4 vCPUs (AMD EPYC).", "The learned potential PET-OMat, screening and relaxations of candidate slabs, 4 runs (at most 112 atoms): from 45 s (1 face) to 7.8 min (15 faces) on 16 vCPUs (AMD EPYC), summing to 11 min.", "r²SCAN relaxation in a fixed cell, 4 runs (cell with vacuum, 4 steps): from 20 s (11 atoms, 90 k-points) to 3.6 min (66 atoms, 18 k-points) on 16 vCPUs (Intel Xeon), summing to 6.0 min.", "r²SCAN single point, 5 runs: from 55 s (11 atoms, 910 k-points) to 2.5 min (11 atoms, 1,287 k-points) on 16 vCPUs (Intel Xeon), summing to 8.5 min.", "r²SCAN single point, 2 runs (11 atoms, 182 k-points, cell with vacuum): 59 to 70 s each on 4 vCPUs (Intel Xeon).", "Together these used 6.9 vCPU-hours.", "These runs were for 4 cuts of its faces together."]}}